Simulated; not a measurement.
{"formula": "Sc3Mg2Zr", "space_group": "P4/mmm", "property": "relaxed structure and formation energy", "method": {"name": "r²SCAN", "program": "dft", "known_error": "On alloys and other crystals with few anions or none in our tests, it missed measured formation enthalpies by 0.05 eV per atom and volumes by 1.5% on average. Its competing phases and elements may have used any of our builds. Put on one zero, their energies agreed within 0.13 meV per atom in nine of ten, but about one magnetic run in fifty ended in another state."}, "notes": ["A learned potential took the relaxation's first steps, and DFT finished it. No distortion of lower symmetry was looked for, except any that an order of spins or orbitals brings, so the crystal may be unstable against one.", "The hull is built from a list of measured and predicted phases of these elements, in the same method. Most of those were relaxed by a learned potential and then loosely by DFT, which in a few left the potential's cell as it was.", "In our tests the cohesive energies of 22 transition metals missed by 0.4 eV per atom on average, and a compound carries its elements' errors in proportion.", "The states at the Fermi level are averaged over about 0.1 eV.", "A label such as Sc1 counts that element's sites, in the structure's order.", "The formation energy is relative to hcp Sc (ferromagnetic in r²SCAN, unlike the real metal; the moments lower that metal by about 40 meV per Sc atom), hcp Mg and ω-Zr (lower in r²SCAN than its usual form).", "Our list of phases has no other structure of this formula, so none was compared."], "values": {"formation_energy_eV_per_atom": -0.028, "energy_above_hull_meV_per_atom": 10, "cohesive_energy_eV_per_atom": 3.56, "band_gap_eV": 0.0, "states_at_fermi_level_per_eV_per_atom": 0.82, "unenhanced_sommerfeld_coefficient_mJ_per_K2_per_mol_of_atoms": 1.93, "density_g_per_cm3": 3.21, "volume_Å3_per_atom": 23.69, "magnetic_order": "none", "dimensions_of_bonding": 3, "is_polar": false, "nearest_neighbours_Å": {"Sc–Mg": 3.18, "Sc–Zr": 3.18}, "neighbours": {"Sc1": "8 Mg at 3.18 Å and 4 Sc at 3.28 Å [cuboctahedron]", "Sc2": "4 Zr at 3.18 Å, 4 Mg at 3.24 Å and 4 Sc at 3.28 Å [cuboctahedron]", "Mg": "8 Sc (4 at 3.18 and 4 at 3.24 Å) and 4 Mg at 3.28 Å [cuboctahedron]", "Zr": "8 Sc at 3.18 Å and 4 Zr at 3.28 Å [cuboctahedron]"}, "lowest_mixture_of_other_formulas": [{"formula": "ScMg2Zr", "space_group": "P4mm", "share_of_atoms": 0.667, "formation_energy_eV_per_atom": -0.057, "structure_is_from": "Alexandria"}, {"formula": "Sc", "share_of_atoms": 0.333}], "energy_above_that_mixture_meV_per_atom": 10}, "structure": {"cell": {"a": 3.28, "c": 13.208}, "sites": [["Sc", "1a", 0, 0, 0], ["Sc", "2g", 0, 0, 0.3356], ["Mg", "2h", 0.5, 0.5, 0.1648], ["Zr", "1d", 0.5, 0.5, 0.5]], "relaxed_in": "r²SCAN", "before_relaxation": {"source": "a calculated one from the Alexandria database", "space_group": "P4/mmm", "cell": {"a": 3.259, "c": 13.3}, "sites": [["Sc", "1a", 0, 0, 0], ["Sc", "2g", 0, 0, 0.3364], ["Mg", "2h", 0.5, 0.5, 0.1647], ["Zr", "1d", 0.5, 0.5, 0.5]]}}, "notes_on_the_results": {"notes": ["The relaxed crystal is itself among the listed phases, one from Alexandria.", "No lower state came from starting with parallel or opposed spins."]}, "run_times": {"relaxation_and_ground_state": ["The learned potential PET-MAD, first guess at the structure, which DFT may not use (6 atoms): 13 s on 4 vCPUs (AMD EPYC).", "r²SCAN single point, 2 runs (6 atoms): 6 s (64 k-points, spin-polarised) and 12 s (676 k-points) on 4 vCPUs.", "r²SCAN relaxation (6 atoms, 256 k-points, 5 steps): 7 s on 16 vCPUs (AMD EPYC).", "r²SCAN single point, 11 runs (light settings): from 7 s (6 atoms, 288 k-points) to 32 s (12 atoms, 144 k-points, spin-polarised) on 4 vCPUs (AMD EPYC), summing to 3.1 min.", "r²SCAN single point, 2 runs (12 atoms, 144 k-points, spin-polarised, light settings): 9 to 12 s each on 16 vCPUs (AMD EPYC).", "r²SCAN single point with band energies (6 atoms, 288 k-points, bands at 169 k-points): 3 s on one H100 GPU.", "Together these used 22 vCPU-minutes and 3 s of an H100."]}}